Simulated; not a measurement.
{"formula": "CuInTe2", "space_group": "I-42d", "property": "a calculation that gave no result", "of": "the gap in a hybrid that is tuned to an exact condition in this crystal", "method": {"name": "an optimally tuned hybrid, starting from the crystal as relaxed in r²SCAN+rVV10", "program": "our DFT code", "in_general": "It is a PBE-based variant of Wing et al.'s hybrid (arXiv:2012.03278). Exact exchange has a share 1/ε∞ at long range. At short range it is tuned until removing an electron from a valence Wannier function costs its level's depth. Elements beyond Ni bring spin–orbit coupling. On 16 simple solids' measured cells, ours missed measured gaps by 0.13 eV on average, 0.4 at worst, allowing for omitted zero-point motion. Quantum ESPRESSO's patched development version 8.0dev_s227 gives the energies, Wannier90 the function, pydefect the images' term and our DFT code the bands. Our own scripts find the share and the function's level and spread, and take spin–orbit coupling and off-mesh edges from a simpler hybrid."}, "notes": ["Its times may leave out other runs that it had begun."], "structure": {"cell": {"a": 6.199, "c": 12.415}, "sites": [["Cu", "4a", 0, 0, 0], ["In", "4b", 0, 0, 0.5], ["Te", "8d", 0.2156, 0.25, 0.125]], "relaxed_in": "r²SCAN+rVV10", "starting_structure": "a measured one from the Crystallography Open Database"}, "notes_on_the_results": {"notes": ["The permittivity in r²SCAN didn't converge, so there is no share of exact exchange to take from it. Its last run gave 11.8 on average, which can't be trusted."]}, "run_times": {"this_calculation": ["Our DFT code, r²SCAN DFPT permittivity and Born charges with their ground state (8 atoms, 144 k-points, 1,152-point k-mesh for the field's response in a reduced basis): 4.0 min on 16 vCPUs (Intel Xeon).", "Our DFT code, r²SCAN DFPT permittivity and Born charges with their ground state (8 atoms, 800 k-points, 1,600-point k-mesh for the field's response in a reduced basis): 13 min on 32 vCPUs (AMD EPYC).", "Together these used 8.2 vCPU-hours."]}}